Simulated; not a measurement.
{"formula": "C20H16N14Ni", "space_group": "P-1", "property": "band gap", "method": {"name": "HSE06, without phonons or spin–orbit coupling", "program": "dft", "known_error": "In our tests on 44 magnetic insulators of 3d metals, HSE06 missed the measured gap, mostly an edge of absorption, by 0.7 eV on average, and was usually too wide."}, "notes": ["The least direct gap is taken within one spin.", "HSE06 can open a false gap in a magnetic chalcogenide, pnictide or intermetallic compound of V, Cr, Fe, Co or Ni that is really a metal, or make a real gap far too wide: in one of our tests three times the measured one.", "Excitations within a partly filled d shell can absorb light far below this gap.", "Coordinates of k are in the reciprocal axes of the conventional cell.", "The remaining notes are on the crystal's structure and ground state.", "r²SCAN+rVV10 can choose the wrong magnetic order, or give one to a crystal that really has none."], "caution": "The crystal's structure or ground state is in some doubt; see the notes after the results.", "values": {"band_gap_eV": 3.61, "gap_type": "indirect, but nearly direct", "valence_top_at": "zone-boundary point k = (0.5, 0.5, 0)", "conduction_bottom_at": "zone-boundary point k = (0.5, 0, 0)", "least_direct_gap_eV": 3.62, "least_direct_gap_at": "zone-boundary point k = (0.5, 0, 0)"}, "structure": {"cell": {"a": 7.957, "b": 8.174, "c": 8.885, "alpha": 81.51, "beta": 66.03, "gamma": 85.27}, "sites": [["Ni", "1a", 0, 0, 0], ["C", "2i", 0.0878, 0.8368, 0.3094], ["C", "2i", 0.1514, 0.4285, 0.1317], ["C", "2i", 0.1872, 0.6339, 0.4641], ["C", "2i", 0.2293, 0.3022, 0.8523], ["C", "2i", 0.2819, 0.5088, 0.9869], ["C", "2i", 0.3029, 0.8665, 0.7034], ["C", "2i", 0.3226, 0.4427, 0.8415], ["C", "2i", 0.3819, 0.1684, 0.343], ["C", "2i", 0.4308, 0.0973, 0.197], ["C", "2i", 0.4796, 0.8133, 0.606], ["N", "2i", 0.0446, 0.9012, 0.2036], ["N", "2i", 0.0704, 0.291, 0.1361], ["N", "2i", 0.1103, 0.2285, 0.9957], ["N", "2i", 0.1317, 0.7841, 0.4328], ["N", "2i", 0.2396, 0.5039, 0.5053], ["N", "2i", 0.2654, 0.9283, 0.8444], ["N", "2i", 0.3977, 0.9476, 0.8949], ["H", "2i", 0.1089, 0.4736, 0.251], ["H", "2i", 0.1865, 0.8578, 0.6718], ["H", "2i", 0.2471, 0.2464, 0.7436], ["H", "2i", 0.2412, 0.2078, 0.4115], ["H", "2i", 0.346, 0.6191, 0.9906], ["H", "2i", 0.3316, 0.0745, 0.1481], ["H", "2i", 0.4215, 0.4954, 0.7222], ["H", "2i", 0.4964, 0.2429, 0.5042]], "relaxed_in": "r²SCAN+rVV10", "starting_structure": "a measured one from the Crystallography Open Database"}, "ground_state": {"method": "r²SCAN+rVV10", "program": "dft", "energy_above_hull_meV_per_atom": 324, "band_gap_eV": 2.12, "magnetic_order": "ferromagnetic", "kind_of_order_is_decided_in_this_method": false}, "notes_on_the_results": {"notes": ["Both edges belong to the majority spin.", "The remaining notes are on the crystal's structure and ground state.", "Its volume ends 6% smaller than in the measured structure from which it began. The calculation leaves out thermal and zero-point expansion.", "The magnetic order is undecided, since the lowest states are too close to rank with confidence. The spins lie 8.0 Å or more apart and hardly couple, so they would be paramagnetic at all but the lowest temperatures."]}, "run_times": {"this_property": ["HSE06 single point with band energies (51 atoms, 18 k-points, bands at 7 k-points, spin-polarised): 36 s on 32 vCPUs (AMD EPYC)."]}}